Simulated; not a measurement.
{"formula": "Y2Pt3Al4Si", "space_group": "P-4m2", "property": "electric field gradients and quadrupole couplings", "method": {"name": "r²SCAN", "program": "dft", "known_error": "These runs use's own PAW data, which differ from the ground state's."}, "notes": ["The gradients are for atoms at rest. Vzz is the tensor's principal value of largest size. A coupling is the size of eQVzz/h, for the isotope's tabulated quadrupole moment Q (Stone, IAEA, INDC(NDS)-0833, 2021). A site's number counts its element's sites in the structure's order.", "Spin–orbit coupling is left out, which can move the gradients at and beside Pt. In our tests it moved some heavy elements' by next to nothing, and Bi's in Bi₂Se₃ by over half."], "caution": "Some of these results are doubtful; see the notes after them.", "values": {"sites": {"Y": {"Vzz_1e21_V_per_m2": 5.38, "asymmetry": 0.39}, "Pt1": {"Vzz_1e21_V_per_m2": -20.0, "asymmetry": 0.0, "Vzz_axis": "along c"}, "Pt2": {"Vzz_1e21_V_per_m2": -3.57, "asymmetry": 0.03, "Vzz_axis": "at right angles to c"}, "Al1": {"Vzz_1e21_V_per_m2": -0.16, "asymmetry": 0.0, "isotope": "27Al", "quadrupole_coupling_size_MHz": 0.584, "highest_NQR_line_MHz": 0.175}, "Al2": {"Vzz_1e21_V_per_m2": -0.04, "asymmetry": 0.0, "isotope": "27Al", "quadrupole_coupling_size_MHz": 0.152, "highest_NQR_line_MHz": 0.046}, "Al3": {"Vzz_1e21_V_per_m2": 1.77, "asymmetry": 0.35, "isotope": "27Al", "quadrupole_coupling_size_MHz": 6.27, "highest_NQR_line_MHz": 1.84}, "Si": {"Vzz_1e21_V_per_m2": -4.46, "asymmetry": 0.0}}}, "structure": {"cell": {"a": 4.154, "c": 10.542}, "sites": [["Y", "2g", 0, 0.5, 0.2491], ["Pt", "1a", 0, 0, 0], ["Pt", "2g", 0, 0.5, 0.634], ["Al", "1c", 0.5, 0.5, 0.5], ["Al", "1d", 0, 0, 0.5], ["Al", "2g", 0, 0.5, 0.8633], ["Si", "1b", 0.5, 0.5, 0]], "relaxed_in": "r²SCAN", "starting_structure": "a calculated one from the Alexandria database"}, "ground_state": {"method": "r²SCAN", "program": "dft", "energy_above_hull_meV_per_atom": 96, "magnetic_order": "none"}, "notes_on_the_results": {"notes": ["At Pt2, a coarser mesh of k-points changes the gradient by 9%.", "By Löwdin's projections in the DFT code, Pt1's d orbitals hold 9.06 electrons, and dxy + dx²−y² − (dxz + dyz)/2 − dz² is +0.02, with z along the axis of Vzz; Pt2's d orbitals hold 9.06 electrons, and dxy + dx²−y² − (dxz + dyz)/2 − dz² is −0.01, with z along the axis of Vzz. These counts move charge from anions to cations, so they compare only between sites with like neighbours, and to about 0.03 electron. A positive imbalance makes Vzz more positive, but uneven p orbitals, which aren't counted, often outweigh it.", "The gradient at Pt1 and Pt2 is what is left of large parts that cancel.", "At Y, Al1, Al2, Al3 and Si, a coarser mesh of k-points may change the gradient by up to a quarter, or by 0.04 × 10²¹ V/m² where it is small.", "We haven't compared a gradient at Pt1 and Pt2 with measurement, so the known error doesn't cover it."]}, "run_times": {"this_property": ["r²SCAN single point with electric field gradients (10 atoms, 2,250 k-points): 3.5 min on 4 vCPUs (Intel Xeon).", "r²SCAN single point with electric field gradients on a coarser k-mesh as a check (10 atoms, 968 k-points): 71 s on 4 vCPUs (Intel Xeon).", "r²SCAN single point (10 atoms, 486 k-points): 34 s on 4 vCPUs (Intel Xeon).", "Together these used 21 vCPU-minutes."]}}